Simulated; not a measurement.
{"formula": "Tl2HfTe3O12", "space_group": "R-3m", "property": "band gap", "method": {"name": "HSE06, without phonons or spin–orbit coupling, but for the values that name the coupling", "program": "dft", "known_error": "In our tests on 150 semiconductors to which it gave 1 to 4 eV, HSE06 missed the measured gap by 0.3 eV on average, and was up to about 1 eV too narrow in ionic ones."}, "notes": ["The change that spin–orbit coupling makes to the gap is from HSE06 made self-consistent with it.", "Coordinates of k are in the reciprocal axes of the conventional cell."], "structure": {"cell": {"a": 7.218, "c": 18.055}, "sites": [["Tl", "6c", 0, 0, 0.3657], ["Hf", "3a", 0, 0, 0], ["Te", "9d", 0.5, 0, 0.5], ["O", "18h", 0.131, 0.869, 0.1884], ["O", "18h", 0.1347, 0.8653, 0.9347]], "relaxed_in": "r²SCAN", "starting_structure": "a calculated one from the Alexandria database"}, "values": {"band_gap_eV": 3.53, "gap_type": "indirect", "valence_top_at": "zone-boundary point k = (0, 0.5, 1)", "conduction_bottom_at": "Γ", "least_direct_gap_eV": 4.06, "least_direct_gap_at": "Γ", "band_gap_with_spin_orbit_eV": 3.54, "least_direct_gap_with_spin_orbit_eV": 4.06}, "ground_state": {"method": "r²SCAN", "program": "dft", "energy_above_hull_meV_per_atom": 0, "band_gap_eV": 2.53, "band_gap_with_spin_orbit_eV": 2.54, "magnetic_order": "none"}, "run_times": {"this_property": ["HSE06 single point with band energies, 2 runs (18 atoms): 11 s (16 k-points, bands at 1 k-point) and 35 s (50 k-points, bands at 3 k-points) on 16 vCPUs (AMD EPYC).", "HSE06+SOC single point with band energies (18 atoms, 16 k-points, bands at 1 k-point): 1.8 min on 32 vCPUs (Intel Xeon).", "Together these used 71 vCPU-minutes."]}}